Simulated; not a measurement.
{"formula": "La3Ni", "space_group": "Pnma", "property": "surface energy and work function", "of": {"face": "(0 0 1)", "termination": "Ni, with La at 0.51 Å beneath it as cut"}, "method": {"name": "r²SCAN on a slab", "program": "dft", "known_error": "In our r²SCAN tests on four faces of Fe and Ni, work functions were 0.25 to 1.0 eV too low, and Fe's mean surface energy matched measurement; other magnets' are untested."}, "notes": ["Those differ slightly, which adds to the error of any difference between the runs, and can by itself fail a check.", "The slab was started in the crystal's magnetic order, and no other was tried at the face.", "The surface stress is rough: in our test on one face of a metal, it went from 0.8 to 1.9 N/m with the mesh and the thickness.", "The cut breaks 19.2 La–La (3.58 to 3.91 Å) and 11.0 La–Ni (2.77 to 3.67 Å) bonds per nm², for the two new faces together.", "The slab is bare and stoichiometric. A learned potential (PET-OMat) chose its cut and starting positions, from which r²SCAN relaxed it. A reconstruction may have been missed, and no other thickness was tried."], "caution": "Some of these results are doubtful; see the notes after them.", "values": {"surface_energy_J_per_m2": 0.82, "work_function_eV": 2.94, "tensile_surface_stress_averaged_over_directions_N_per_m": -0.3, "outer_atoms_move_out_from_slab_middle_A": {"Ni": -1.09}}, "structure": {"cell": {"a": 7.104, "b": 10.273, "c": 6.686}, "sites": [["La", "4c", 0.0429, 0.25, 0.1433], ["La", "8d", 0.1615, 0.0695, 0.6754], ["Ni", "4c", 0.379, 0.25, 0.9331]], "relaxed_in": "r²SCAN", "starting_structure": "a calculated one from the Materials Project", "slab": {"atoms": 32, "thickness_A": 13.4, "surface_cell": {"a": 7.1, "b": 10.27, "gamma": 90.0}}}, "ground_state": {"method": "r²SCAN", "program": "dft", "energy_above_hull_meV_per_atom": 0, "magnetic_order": "ferromagnetic", "kind_of_order_is_decided_in_this_method": false}, "notes_on_the_results": {"notes": ["Relaxing forms new La–Ni bonds of 2.91 Å in place of severed ones.", "It moves Ni atoms by up to 1.2 Å, so the values are of a face that has rearranged, and may no longer end as it was cut.", "The remaining notes are on the crystal's structure and ground state.", "The magnetic order is undecided, since the lowest states are too close to rank with confidence. DFT often gives a metal weak moments that the real one lacks, so this one's may not be real."]}, "run_times": {"this_property": ["The learned potential PET-OMat, first guess at the structure, which DFT may not use (16 atoms): 16 s on 4 vCPUs (Intel Xeon).", "The learned potential PET-OMat, screening and relaxations of candidate slabs, 3 runs (at most 96 atoms): from 39 s (1 face) to 3.5 min (14 faces) on 16 vCPUs (Intel Xeon), summing to 5.2 min.", "r²SCAN relaxation in a fixed cell, 2 runs (32 atoms, spin-polarised, cell with vacuum, 7 steps): 8.3 min (24 k-points) and 9.9 min (36 k-points) on 16 vCPUs (AMD EPYC).", "r²SCAN single point, 5 runs (spin-polarised): from 3.4 min (16 atoms, 504 k-points) to 10 min (32 atoms, 72 k-points, cell with vacuum) on 16 vCPUs (AMD EPYC), summing to 32 min.", "r²SCAN relaxation in a fixed cell (32 atoms, 24 k-points, spin-polarised, cell with vacuum, 8 steps): 60 min on 16 vCPUs (AMD EPYC).", "r²SCAN single point (32 atoms, 54 k-points, spin-polarised, cell with vacuum): 24 min on 16 vCPUs (AMD EPYC).", "Together these used 37 vCPU-hours.", "These runs were for 3 cuts of its faces together."]}}